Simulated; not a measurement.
{"formula": "Fe6CN", "space_group": "R-3", "property": "orbital make-up of the electronic states", "method": {"name": "r²SCAN, with Löwdin's projections of the states", "program": "our DFT code", "known_error": "In our tests on 61 crystals, our DFT code and VASP agreed within 0.05 eV on a centre and 1 point on a share nine times in ten, but another choice of orbitals often changes a share by 10 to 60% of itself, and typically moves a centre by 0.1 eV, or by 0.3 for an early metal's d and 0.7 for a metal's p."}, "notes": ["Our DFT code projects the states on free atoms' orbitals, made orthogonal by Löwdin's method, and our own script averages over energy, so counts and shares are approximate.", "A shell's centre is the mean energy of the middle 80% of its filled states, over all its element's atoms, and its marks are the means around their 10% and 90% points. Its count includes its share of the bonds, so a formally empty shell has one too.", "What a shell has below the lowest energy that is counted, as in the 2s bands of N, O and F, is left out, so its count can be short.", "Energies are from the Fermi level, and states are counted down to −12 eV. A shell may have gaps between its marks, so its centre is a mean and needn't be a level. Weight in a distant band can pull a mark far out, and the centre too.", "Densities of states are of both spins, and are converged to about 5%, except beside narrow peaks and in dips. Those at the Fermi level are averaged over about 0.1 eV, so beside a steep edge they take in its tail.", "The rest of the states lies in shells that aren't named, such as most elements' outer s, or in no orbital, as between the atoms. Most metals' empty p shells aren't projected on, so their neighbours' counts and shares take in part of that weight.", "The remaining notes are on the crystal's structure and ground state.", "r²SCAN can give a metal moments that are too large, or that the real one lacks, and can choose the wrong order."], "values": {"filled_shells": {"Fe 3d": {"electrons_per_atom": 6.6, "centre_eV": -2.99, "lower_mark_eV": -5.6, "upper_mark_eV": -1.0}, "C 2p": {"electrons_per_atom": 3.5, "centre_eV": -5.93, "lower_mark_eV": -7.6, "upper_mark_eV": -2.7}, "N 2p": {"electrons_per_atom": 4.3, "centre_eV": -6.97, "lower_mark_eV": -8.2, "upper_mark_eV": -2.8}}, "states_at_the_fermi_level_per_eV_per_atom": 0.68, "mean_states_per_eV_per_atom_in_ranges_from_the_fermi_level": {"−1.5 to 0 eV": 0.64, "−0.3 to 0 eV": 0.58, "0 to 0.3 eV": 0.72, "0 to 1.5 eV": 0.9}, "shares_at_the_fermi_level_percent": {"Fe 3d": 81, "N 2p": 5, "C 2p": 4, "the rest": 9}, "states_at_the_fermi_level_per_eV_per_atom_of_its_element": {"Fe 3d": 0.73, "C 2p": 0.23, "N 2p": 0.28}}, "structure": {"cell": {"a": 4.645, "c": 13.112}, "sites": [["Fe", "18f", 0.0012, 0.3184, 0.7503], ["C", "3a", 0, 0, 0], ["N", "3b", 0, 0, 0.5]], "relaxed_in": "r²SCAN", "starting_structure": "a calculated one from the Alexandria database"}, "ground_state": {"method": "r²SCAN", "program": "our DFT code", "energy_above_hull_meV_per_atom": 150, "magnetic_order": "ferromagnetic"}, "notes_on_the_results": {"notes": ["Within 1.5 eV of the Fermi level the density of states, per eV and atom and averaged over about 0.1 eV, is highest (1.28) at +1.00 eV. Within 1.5 eV of the Fermi level it is lowest (0.44) at −0.50 eV."]}, "run_times": {"this_property": ["Our DFT code, r²SCAN single point with density of states (8 atoms, 9×9×9 k-mesh, 17×17×17 k-mesh for the density of states, spin-polarised): 46 s on 16 vCPUs (AMD EPYC)."]}}